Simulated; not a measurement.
{"material": "amorphous SiO₂/largely crystalline HfO₂ with an oxide layer of 50% Pr and 50% Ti, at 3.6×10¹⁴ cations/cm²", "family": "thinner and thicker dipole layers between amorphous silica and largely crystalline hafnia", "design": {"dopant": "Pr", "codopant": "Ti", "share": 50, "cations": 4}, "added_cations_1e14_per_cm2": {"Pr": 1.81, "Ti": 1.81}, "method": "Learned potentials made this structure. NEP89 quenched the two films, and PET-MAD relaxed them, and then, with every mass set to 25 u, melted the middle of the stack at 5000 K, held it at 3200 K for 4.5 ps, cooled it to 1400 K in 9 ps and then to 100 K, and relaxed it. r²SCAN in our DFT code at 500 eV (PAW, Γ point, dipole correction) then relaxed it for up to 12 steps, towards 0.12 eV/Å. Atoms tagged 0 stayed where the potentials put them, and those tagged 2 moved as one body. The undoped stacks' and crystalline oxides' values were calculated beforehand in our DFT code, with the same PAW files. A threshold shift is the vacuum step of a blank, which is the same stack with a layer of HfO₂, less this stack's. The learned potential is poor for open 4f shells, so it melted La in place of Pr, and only the DFT relaxation tells the two apart. There Pr is trivalent, with its 4f electrons held in the core, so their levels are left out of the gap. The blank's layer has as many cations as this one. What HSE06 adds to the blank is taken from a blank with eight. No cell was tested for whether bonds still join the silica to the hafnia.", "check_against_measurements": "At this dose the method failed its check. With La, Al and Y, mean shifts from the blank were 0.165 V off, where predicting no shift gives 0.166, though the three came out in the measured order. From the stack with no layer, which wasn't the check's zero, they were 0.05 V off. The measured values were interpolated or scaled from other doses, and the other elements and quantities are unchecked at this one. No measured shift was compared for Pr. Measured with Ti alone, in other stacks: about +0.25 V for 1 nm of its oxide (Maeng et al., Applied Physics Letters 96, 082905, 2010).", "limits": "There is no silicon channel, gate metal or fixed charge, and the layer was put at the interface by hand. The potentials have no explicit long-range electrostatics. PET-MAD's energies favour large dipoles more than r²SCAN's do, so it probably exaggerates differences between layers. The slab's free faces can set its gap. The melt's height is fixed by an assumed volume for each oxide, which the added thickness mostly repeats.", "note": "This is one small glass. Its step scatters from glass to glass by 0.6 to 1.2 V, depending on the layer, so only the mean of many is a prediction. A state's shares are as our DFT code divides it among the atoms, and another division would give other shares.", "caution": "Some of these results are doubtful; see the notes after them.", "zero_of_the_shifts": "The blank only adds HfO₂ to HfO₂, which should shift nothing, yet its vacuum step lies 0.21 ± 0.05 V from that of the stack with no layer, for an unknown cause. So the zero of these shifts is unsure by about that much, and those from the blank were mostly more negative than the measured ones.", "threshold_shift_of_all_cells_V": {"mean": -0.266, "standard_error": 0.067, "cells": 128, "mean_from_the_stack_with_no_layer": -0.053}, "r2SCAN": {"vacuum_step_hafnia_less_silica_eV": -1.224, "slab_gap_eV": 3.197, "highest_filled_state_shares": {"O": 0.96, "Si": 0.0, "Hf": 0.04, "Pr": 0.0, "Ti": 0.0}, "lowest_empty_state_shares": {"O": 0.23, "Si": 0.0, "Hf": 0.09, "Pr": 0.01, "Ti": 0.67}, "threshold_shift_V": 0.051, "largest_force_left_eV_per_angstrom": 0.073, "dopants": {"Pr": {"effective_coordination_number": 4.71, "oxygen_bond_angstrom": 2.427, "share_of_its_oxygens_on_Si": 0.3, "share_of_its_oxygens_on_Hf": 0.8}, "Ti": {"effective_coordination_number": 4.36, "oxygen_bond_angstrom": 1.865, "share_of_its_oxygens_on_Si": 0.11, "share_of_its_oxygens_on_Hf": 0.89}}, "Si_O_Si_bridges": 42, "oxygens_on_one_Si": 12, "O_O_bonds": 0}, "structure_from_the_learned_potentials": {"cell_angstrom": [10.5, 10.5, 28.0], "elements": "O Si O Si O O O Si O O Si Si O O Si Si O Si O Si O O O O O O Si O O Si Si O Si O O O O O O O O O Si O Si Si Si Si O O O O O O O O Si Si O O O O Si Si O O Si O O O O Si O O Hf O Hf O O O O O O O Hf Hf O Hf O O O O O O O O O O O Hf O Hf O O O Hf Hf O Hf O Hf O O O O Hf O O O O O Hf Hf Hf O Hf O Hf O O O O O Hf Hf O Hf Hf Hf O Hf O Hf O O O O O Pr O Pr O O Ti Ti", "tags": "10011010111001110001011000111001110010000001100101111000100010110011111012112111111111122212211122222221211122212221212122211111222121122221112211111111111", "positions_angstrom": [[5.684, 0.91, 11.837], [8.084, 5.656, 6.693], [2.458, 1.23, 7.889], [2.246, 0.424, 11.921], [4.051, 6.209, 10.074], [4.621, 7.228, 5.598], [2.472, 3.0, 9.928], [8.967, 0.831, 7.278], [5.08, 4.816, 13.878], [5.854, 8.765, 10.861], [2.982, 3.249, 11.424], [7.81, 8.662, 6.895], [7.625, 8.585, 8.528], [8.612, 6.511, 10.907], [3.043, 6.213, 11.353], [6.744, 9.37, 9.652], [8.011, 5.58, 8.322], [2.859, 3.557, 5.86], [8.404, 7.239, 6.366], [4.028, 6.034, 14.138], [5.014, 1.647, 7.336], [3.731, 6.795, 12.696], [9.164, 4.094, 10.142], [6.356, 9.006, 6.263], [0.539, 3.223, 8.058], [4.599, 8.04, 8.062], [5.856, 2.408, 11.246], [7.127, 3.226, 11.817], [9.367, 4.201, 12.758], [5.016, 5.669, 6.012], [3.93, 6.607, 8.488], [7.651, 10.49, 10.42], [1.223, 7.38, 9.308], [2.441, 4.741, 11.776], [9.648, 1.973, 6.329], [4.716, 5.544, 7.59], [1.353, 0.59, 10.562], [10.43, 6.488, 9.046], [6.643, 5.344, 5.928], [5.637, 10.237, 8.851], [2.336, 6.854, 8.246], [2.965, 3.714, 7.472], [6.07, 1.26, 8.483], [9.193, 1.735, 11.693], [5.131, 9.861, 11.88], [10.417, 3.417, 6.539], [4.815, 8.59, 6.532], [8.687, 0.169, 11.655], [9.85, 0.458, 8.572], [9.869, 9.709, 11.064], [8.504, 9.788, 15.876], [2.53, 1.987, 12.328], [1.721, 7.082, 10.879], [3.967, 4.629, 5.265], [7.546, 1.38, 7.836], [0.984, 8.976, 9.137], [8.407, 8.797, 17.178], [3.644, 0.997, 6.747], [3.87, 9.921, 6.317], [9.304, 4.615, 6.308], [4.578, 3.327, 11.556], [1.226, 3.705, 5.557], [9.04, 5.68, 9.596], [8.752, 3.347, 11.556], [8.76, 9.914, 6.49], [3.258, 1.998, 5.501], [0.227, 10.237, 9.76], [3.563, 10.044, 11.518], [5.978, 2.336, 9.65], [5.206, 3.286, 16.368], [1.682, 10.162, 13.24], [2.073, 2.758, 8.424], [6.334, 1.878, 14.538], [3.244, 9.222, 20.913], [7.06, 0.779, 18.807], [10.082, 5.483, 14.985], [1.492, 8.108, 21.198], [8.46, 5.086, 17.99], [5.832, 9.715, 15.872], [2.606, 5.404, 14.61], [1.307, 7.94, 15.475], [8.28, 2.78, 19.097], [5.033, 3.256, 19.044], [5.536, 5.547, 17.876], [4.957, 7.346, 17.241], [3.372, 4.373, 18.524], [7.46, 4.429, 15.787], [10.242, 0.195, 22.301], [8.491, 4.292, 22.727], [4.99, 4.292, 22.735], [1.559, 3.695, 19.203], [8.494, 1.486, 22.676], [1.494, 9.546, 22.725], [8.086, 7.227, 14.412], [7.14, 1.778, 17.114], [2.207, 0.897, 18.217], [10.241, 9.222, 20.912], [8.49, 9.544, 22.727], [4.991, 6.735, 22.678], [3.243, 5.442, 22.303], [10.239, 1.445, 20.717], [3.244, 0.191, 22.304], [1.489, 6.736, 22.67], [8.178, 9.66, 18.525], [1.488, 1.488, 22.674], [1.393, 7.39, 17.387], [10.116, 3.951, 18.585], [8.255, 10.183, 13.153], [6.742, 0.193, 22.304], [3.244, 3.972, 20.912], [8.49, 2.857, 21.201], [3.092, 6.236, 17.694], [6.738, 3.973, 20.914], [3.244, 1.445, 20.721], [4.992, 9.543, 22.731], [3.323, 9.788, 18.775], [6.736, 6.696, 20.722], [1.661, 8.503, 19.035], [6.739, 9.224, 20.911], [0.541, 5.439, 17.384], [10.241, 6.694, 20.717], [8.49, 8.108, 21.201], [6.74, 5.441, 22.305], [1.234, 4.447, 15.581], [5.155, 0.454, 18.259], [8.656, 6.124, 16.188], [7.19, 7.682, 16.887], [5.292, 1.062, 16.174], [1.494, 4.294, 22.727], [3.243, 6.695, 20.72], [4.995, 1.486, 22.68], [3.192, 8.852, 16.965], [8.493, 6.733, 22.671], [2.152, 9.684, 15.126], [6.711, 3.914, 17.861], [10.243, 3.97, 20.912], [4.992, 8.105, 21.202], [1.493, 2.856, 21.2], [10.243, 5.442, 22.3], [9.669, 7.751, 17.227], [7.089, 9.008, 14.458], [5.475, 9.26, 13.317], [4.991, 2.855, 21.204], [6.74, 1.447, 20.72], [4.824, 8.349, 19.013], [10.419, 2.61, 17.193], [2.605, 3.468, 16.88], [3.289, 0.894, 15.732], [9.357, 1.522, 15.196], [4.656, 7.039, 15.241], [9.758, 6.443, 12.81], [0.73, 0.241, 15.954], [0.857, 2.672, 14.881], [1.755, 1.716, 16.739], [6.073, 3.65, 14.841]]}, "structure_after_r2SCAN": {"cell_angstrom": [10.5, 10.5, 28.0], "elements": "O Si O Si O O O Si O O Si Si O O Si Si O Si O Si O O O O O O Si O O Si Si O Si O O O O O O O O O Si O Si Si Si Si O O O O O O O O Si Si O O O O Si Si O O Si O O O O Si O O Hf O Hf O O O O O O O Hf Hf O Hf O O O O O O O O O O O Hf O Hf O O O Hf Hf O Hf O Hf O O O O Hf O O O O O Hf Hf Hf O Hf O Hf O O O O O Hf Hf O Hf Hf Hf O Hf O Hf O O O O O Pr O Pr O O Ti Ti", "tags": "10011010111001110001011000111001110010000001100101111000100010110011111012112111111111122212211122222221211122212221212122211111222121122221112211111111111", "positions_angstrom": [[5.798, 1.077, 11.852], [8.084, 5.656, 6.693], [2.458, 1.23, 7.889], [2.313, 0.587, 11.777], [4.065, 6.266, 10.075], [4.621, 7.228, 5.598], [2.478, 3.157, 9.907], [8.967, 0.831, 7.278], [5.245, 5.467, 13.754], [5.947, 8.891, 10.934], [3.006, 3.417, 11.402], [7.81, 8.662, 6.895], [7.625, 8.585, 8.528], [8.452, 6.67, 10.783], [3.065, 6.38, 11.355], [6.784, 9.416, 9.652], [8.011, 5.58, 8.322], [2.859, 3.557, 5.86], [8.404, 7.239, 6.366], [4.146, 6.633, 14.058], [5.014, 1.647, 7.336], [3.741, 7.203, 12.566], [9.306, 4.278, 10.299], [6.356, 9.006, 6.263], [0.539, 3.223, 8.058], [4.599, 8.04, 8.062], [5.867, 2.546, 11.188], [7.131, 3.42, 11.639], [9.19, 4.211, 12.977], [5.016, 5.669, 6.012], [3.93, 6.607, 8.488], [7.703, 10.596, 10.311], [1.22, 7.387, 9.293], [2.533, 4.906, 11.847], [9.648, 1.973, 6.329], [4.716, 5.544, 7.59], [1.385, 0.693, 10.44], [10.43, 6.488, 9.046], [6.643, 5.344, 5.928], [5.637, 10.237, 8.851], [2.336, 6.854, 8.246], [2.965, 3.714, 7.472], [6.07, 1.26, 8.483], [9.202, 1.867, 11.66], [5.188, 10.047, 11.859], [10.417, 3.417, 6.539], [4.815, 8.59, 6.532], [8.692, 0.301, 11.584], [9.85, 0.458, 8.572], [9.904, 9.824, 11.072], [8.485, 10.531, 15.74], [2.512, 2.139, 12.258], [1.696, 7.145, 10.861], [3.967, 4.629, 5.265], [7.546, 1.38, 7.836], [0.984, 8.976, 9.137], [8.418, 9.589, 17.068], [3.644, 0.997, 6.747], [3.87, 9.921, 6.317], [9.304, 4.615, 6.308], [4.6, 3.455, 11.549], [1.226, 3.705, 5.557], [9.022, 5.768, 9.592], [8.75, 3.464, 11.612], [8.76, 9.914, 6.49], [3.258, 1.998, 5.501], [0.255, 10.268, 9.734], [3.665, 10.286, 11.35], [5.908, 2.379, 9.599], [5.276, 3.993, 16.226], [1.775, 10.324, 13.091], [2.073, 2.758, 8.424], [6.566, 2.555, 14.488], [3.258, 10.157, 20.795], [7.042, 1.552, 18.751], [10.113, 5.988, 14.868], [1.505, 9.043, 21.08], [8.452, 5.908, 17.973], [5.793, 10.379, 15.796], [2.746, 6.042, 14.606], [1.276, 8.586, 15.449], [8.302, 3.612, 18.984], [5.072, 4.019, 18.938], [5.488, 6.288, 17.79], [4.922, 8.098, 17.155], [3.423, 5.134, 18.42], [7.569, 5.135, 15.777], [10.256, 1.13, 22.183], [8.505, 5.227, 22.609], [5.004, 5.227, 22.617], [1.558, 4.538, 19.066], [8.507, 2.422, 22.558], [1.508, 10.481, 22.607], [8.141, 7.689, 14.359], [7.196, 2.498, 17.056], [2.207, 1.653, 17.99], [10.255, 10.157, 20.794], [8.504, 10.479, 22.609], [5.005, 7.67, 22.56], [3.257, 6.377, 22.185], [10.253, 2.38, 20.598], [3.258, 1.126, 22.186], [1.503, 7.671, 22.552], [8.145, 10.42, 18.429], [1.502, 2.423, 22.556], [1.38, 8.168, 17.367], [10.115, 4.7, 18.458], [8.16, 10.318, 13.016], [6.756, 1.128, 22.185], [3.258, 4.907, 20.794], [8.504, 3.792, 21.083], [3.051, 6.987, 17.616], [6.752, 4.908, 20.796], [3.257, 2.38, 20.603], [5.006, 10.478, 22.612], [3.319, 10.614, 18.631], [6.75, 7.631, 20.603], [1.661, 9.372, 18.942], [6.753, 10.159, 20.793], [0.417, 6.27, 17.246], [10.255, 7.63, 20.599], [8.504, 9.043, 21.083], [6.754, 6.376, 22.187], [1.317, 5.159, 15.544], [5.161, 1.255, 18.135], [8.863, 6.834, 16.194], [7.244, 8.432, 16.707], [5.41, 1.75, 16.051], [1.508, 5.229, 22.609], [3.257, 7.63, 20.602], [5.009, 2.421, 22.562], [3.192, 9.559, 16.857], [8.507, 7.668, 22.553], [2.173, 10.265, 15.02], [6.747, 4.696, 17.768], [10.257, 4.905, 20.794], [5.006, 9.04, 21.084], [1.507, 3.792, 21.082], [10.257, 6.377, 22.182], [9.694, 8.569, 17.188], [7.055, 9.436, 14.484], [5.414, 9.524, 13.345], [5.005, 3.79, 21.086], [6.754, 2.382, 20.602], [4.843, 9.178, 18.885], [10.381, 3.508, 16.947], [2.673, 4.185, 16.813], [3.394, 1.554, 15.536], [9.377, 2.408, 15.082], [4.756, 7.662, 15.155], [9.489, 6.69, 12.752], [0.798, 0.984, 15.684], [1.094, 3.393, 14.777], [1.936, 2.41, 16.397], [6.239, 4.338, 14.767]]}, "notes_on_the_results": {"known_limit": "Where our DFT code holds a lanthanide's 4f shell in the core, it uses pslibrary's PAW files with an added f projector. That projector was set by agreement with VASP, so a repeat in VASP isn't wholly independent. "}, "run_times": ["melt and quench of 2 cells with the learned potential PET-MAD, 64 runs (155 atoms): 2,982 to 7,378 s each on 4 vCPUs (AMD EPYC, Intel Xeon).", "r²SCAN relaxation in our DFT code, 128 runs (155 atoms): 131 to 1,157 s each on 16 vCPUs (AMD EPYC, Intel Xeon).", "HSE06 single point in our DFT code, 4 runs (155 atoms): 582 to 663 s each on 16 vCPUs (AMD EPYC)."]}